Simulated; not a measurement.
{"formula": "VMoPd3", "space_group": "C2/m", "property": "orbital make-up of the electronic states", "method": {"name": "r²SCAN, with Löwdin's projections of the states", "program": "our DFT code", "known_error": "In our tests on 61 crystals, our DFT code and VASP agreed within 0.05 eV on a centre and 1 point on a share nine times in ten, but another choice of orbitals often changes a share by 10 to 60% of itself, and typically moves a centre by 0.1 eV, or by 0.3 for an early metal's d and 0.7 for a metal's p."}, "notes": ["Our DFT code projects the states on free atoms' orbitals, made orthogonal by Löwdin's method, and our own script averages over energy, so counts and shares are approximate.", "A shell's centre is the mean energy of the middle 80% of its filled states, over all its element's atoms, and its marks are the means around their 10% and 90% points. Its count includes its share of the bonds, so a formally empty shell has one too.", "Energies are from the Fermi level, and states are counted down to −12 eV, or −17 for V 3d and Mo 4d. A shell may have gaps between its marks, so its centre is a mean and needn't be a level. Weight in a distant band can pull a mark far out, and the centre too.", "Densities of states are of both spins, and are converged to about 5%, except beside narrow peaks and in dips. Those at the Fermi level are averaged over about 0.1 eV, so beside a steep edge they take in its tail.", "The rest of the states lies in shells that aren't named, such as most elements' outer s, or in no orbital, as between the atoms. Most metals' empty p shells aren't projected on, so their neighbours' counts and shares take in part of that weight.", "The remaining notes are on the crystal's structure and ground state.", "r²SCAN can give a metal moments that are too large, or that the real one lacks, and can choose the wrong order."], "values": {"filled_shells": {"V 3d": {"electrons_per_atom": 3.7, "centre_eV": -1.82, "lower_mark_eV": -4.6, "upper_mark_eV": -0.3}, "Mo 4d": {"electrons_per_atom": 5.2, "centre_eV": -2.63, "lower_mark_eV": -5.3, "upper_mark_eV": -0.5}, "Pd 4d": {"electrons_per_atom": 9.2, "centre_eV": -3.5, "lower_mark_eV": -5.2, "upper_mark_eV": -1.5}}, "states_at_the_fermi_level_per_eV_per_atom": 0.81, "mean_states_per_eV_per_atom_in_ranges_from_the_fermi_level": {"−1.5 to 0 eV": 0.91, "−0.3 to 0 eV": 0.83, "0 to 0.3 eV": 0.82, "0 to 1.5 eV": 0.87}, "shares_at_the_fermi_level_percent": {"V 3d": 33, "Pd 4d": 28, "Mo 4d": 27, "the rest": 12}, "states_at_the_fermi_level_per_eV_per_atom_of_its_element": {"V 3d": 1.36, "Mo 4d": 1.08, "Pd 4d": 0.38}}, "structure": {"cell": {"a": 14.177, "b": 3.835, "c": 5.563, "beta": 102.27}, "sites": [["V", "4i", 0.1019, 0, 0.0475], ["Mo", "4i", 0.2976, 0, 0.6324], ["Pd", "4i", 0.1022, 0, 0.5519], ["Pd", "4i", 0.2994, 0, 0.1431], ["Pd", "4i", 0.4969, 0, 0.7584]], "relaxed_in": "r²SCAN", "starting_structure": "a calculated one from the Alexandria database"}, "ground_state": {"method": "r²SCAN", "program": "our DFT code", "energy_above_hull_meV_per_atom": 100, "magnetic_order": "antiferromagnetic"}, "notes_on_the_results": {"notes": ["Within 1.5 eV of the Fermi level the density of states, per eV and atom and averaged over about 0.1 eV, is highest (1.12) at the lower end of that range. Within 1.5 eV of the Fermi level it is lowest (0.79) at +0.70 eV."]}, "run_times": {"this_property": ["Our DFT code, r²SCAN single point with density of states (20 atoms, 175 k-points, 1,080-point k-mesh for the density of states, spin-polarised): 6.5 min on 16 vCPUs (AMD EPYC)."]}}